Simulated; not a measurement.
{"formula": "GeBr2F10", "space_group": "P2_1/c", "property": "Seebeck coefficient against doping and temperature", "of": {"carriers": "holes"}, "method": {"name": "Boltzmann equation at a constant relaxation time, on HSE06's bands with spin–orbit coupling, as our own script fitted them to its levels and r²SCAN's", "program": "The DFT code and BoltzTraP2 26.3.1", "known_error": "In our only tests with gaps over 1 eV in r²SCAN, on three oxides and TiCoSb, whose gaps reach 2.2 eV, it fell short of all 14 measured coefficients, typically by a third. Our checks add no k-points between the lines that a note describes, so a value can occasionally be off by several times what they show, above all where many bands cross near an edge, as in a supercell."}, "notes": ["Each mass is that of one parabolic band with as many holes and the same conductivity or Seebeck coefficient.", "The values without an axis are for grains of all orientations side by side. In so low a symmetry the axes are the conductivity's principal ones, which are found anew at each doping and temperature.", "While one sign of carrier conducts, the coefficient depends on how the relaxation time changes with energy, and not on its length. The second set of values has scattering in proportion to the density of states, which in doped crystals missed measurements by more, nearly always falling short, and sometimes had the wrong sign.", "Doping only moves the Fermi level in the static crystal's bands, which is crude at 10²¹ per cm³. Phonon drag and polarons are left out, and whether the crystal can be so doped or so heated isn't calculated.", "The remaining notes are on the crystal's structure and ground state.", "The gap of a halide in r²SCAN+rVV10 is typically 25 to 35% too narrow, by our tests."], "caution": "Some of these results are doubtful; see the notes after them.", "structure": {"cell": {"a": 5.045, "b": 12.551, "c": 6.46, "beta": 115.41}, "sites": [["Ge", "2a", 0, 0, 0], ["Br", "4e", 0.317, 0.1374, 0.6628], ["F", "4e", 0.0104, 0.1823, 0.4226], ["F", "4e", -0.0093, 0.0403, 0.7229], ["F", "4e", 0.2873, 0.5979, 0.5358], ["F", "4e", 0.2692, 0.0951, 0.1425], ["F", "4e", 0.4469, 0.7141, 0.9101]], "relaxed_in": "r²SCAN+rVV10", "starting_structure": "a calculated one from the Materials Project"}, "values": {"net_doping_per_cm3": [1e+18, 1e+19, 1e+20, 1e+21], "seebeck_coefficient_microvolt_per_K": {"300 K": [772, 573, 376, 184], "600 K": [831, 633, 434, 235], "900 K": [848, 649, 451, 250]}, "seebeck_coefficient_with_scattering_by_density_of_states_microvolt_per_K": {"300 K": [716, 517, 320, 130], "600 K": [801, 602, 404, 208], "900 K": [831, 632, 434, 235]}, "seebeck_coefficient_by_axis_microvolt_per_K": {"best conducting": {"300 K": [769, 570, 372, 178], "600 K": [826, 628, 429, 230], "900 K": [845, 647, 448, 248]}, "second": {"300 K": [792, 594, 397, 207], "600 K": [847, 649, 450, 251], "900 K": [856, 657, 459, 257]}, "third": {"300 K": [null, null, null, null], "600 K": [null, null, null, null], "900 K": [null, null, null, null]}}, "conductivity_over_relaxation_time_1e18_per_ohm_m_s": {"300 K": [0.0016, 0.016, 0.16, 1.4], "600 K": [0.0008, 0.008, 0.08, 0.74], "900 K": [0.00054, 0.0054, 0.054, 0.51]}, "conductivity_over_relaxation_time_by_axis_1e18_per_ohm_m_s": {"best conducting": {"300 K": [0.0033, 0.033, 0.32, 2.8], "600 K": [0.0016, 0.016, 0.16, 1.5], "900 K": [0.0011, 0.011, 0.1, 0.98]}, "second": {"300 K": [0.0012, 0.012, 0.12, 1.1], "600 K": [0.0007, 0.007, 0.07, 0.66], "900 K": [0.0005, 0.005, 0.05, 0.48]}, "third": {"300 K": [null, null, null, null], "600 K": [null, null, null, null], "900 K": [null, null, null, null]}}, "fermi_level_below_the_valence_band_top_eV": {"300 K": [-0.18, -0.12, -0.06, 0.0], "600 K": [-0.42, -0.3, -0.18, -0.06], "900 K": [-0.67, -0.5, -0.32, -0.13]}, "conductivity_mass_in_electron_masses": {"300 K": [18, 18, 18, 21], "600 K": [35, 35, 35, 38], "900 K": [52, 52, 52, 55]}, "seebeck_mass_in_electron_masses": {"300 K": [8.6, 8.6, 8.6, 8.3], "600 K": [6.8, 6.8, 6.8, 6.5], "900 K": [5.2, 5.2, 5.1, 4.9]}, "highest_power_factor_over_relaxation_time_1e10_W_per_m_K2_s": {"300 K": 4.6, "600 K": 4.1, "900 K": 3.2}, "doping_at_that_power_factor_per_cm3": {"300 K": 1e+21, "600 K": 1e+21, "900 K": 1e+21}, "seebeck_coefficient_at_that_power_factor_microvolt_per_K": {"300 K": 187, "600 K": 235, "900 K": 250}, "gap_of_these_bands_eV": 4.92}, "ground_state": {"method": "r²SCAN+rVV10", "program": "dft", "energy_above_hull_meV_per_atom": 0, "magnetic_order": "none"}, "notes_on_the_results": {"notes": ["The holes are so heavy that they may hop rather than move in bands, which the calculation assumes.", "The bands are r²SCAN's, corrected by a fit to HSE06's own levels at 37 k-points. Near the edges the fit misses a point that is left out of it by about 1 meV, on average.", "The bands have a gap of 4.92 eV, against a gap of 3.56 eV in r²SCAN with spin–orbit coupling.", "The sums count the calculated bands' states within 1.2 eV of the band edges, with BoltzTraP2's limit on the Fermi function's argument (fd._FD_XMAX) set to 60. For the second set, our script finds the mean squared velocity at each energy in bins of 0.005 meV, on up to eight randomly shifted k-meshes.", "BoltzTraP2 interpolated the bands from 450 k-points that symmetry leaves distinct, and misses further points near the edges by about 1 meV. The crystal's lattice planes lie up to 12.6 Å apart, so each k-point near a band edge was put on a line of 16 across the zone, at right angles to those planes. As a check, the sums were repeated with lines of half as many, and with a Fourier series that is smoother from one line to the next, each time with other random shifts. That changes the given tables of Seebeck coefficients and conductivities by 3% or less, with a coefficient's size taken as at least 86 μV/K and at most 500. Any that it changes by over 5%, or doesn't give, is null, as is an axis's coefficient wherever its conductivity is. So is any mass or power factor that rests on one, or itself changes by over 10%, or whose best doping isn't settled.", "The highest power factor is sought among the dopings of 10¹⁷ to 10²¹ per cm³ that give the coefficient the carriers' own sign, and leave the Fermi level within 0.5 eV of the gap. At 600 and 900 K it is still rising at one of those limits."]}, "run_times": {"this_property": ["r²SCAN single point (26 atoms, 24 k-points): 16 s on 4 vCPUs (AMD EPYC).", "r²SCAN single point (26 atoms, 96 k-points): 14 s on 16 vCPUs (AMD EPYC).", "r²SCAN single point with band energies, 3 runs (26 atoms, 24 k-points): from 8 s (bands at 21 k-points) to 14 s (bands at 78 k-points) on 16 vCPUs (AMD EPYC), summing to 30 s.", "r²SCAN+SOC single point with band energies, 5 runs (26 atoms, 24 k-points): from 16 s (bands at 7 k-points) to 88 s (bands at 41 k-points) on 16 vCPUs, summing to 4.2 min.", "Gaussian-process model of a hybrid's correction to the bands, 3 runs: 1 to 2 s each on 4 vCPUs (AMD EPYC), summing to 4 s.", "HSE06+SOC single point with band energies, 4 runs (26 atoms, 12 k-points, light settings): from 79 s to 6.4 min (both of those: bands at 9 k-points) on 32 vCPUs, summing to 13 min.", "r²SCAN+SOC single point with band energies, 5 runs (26 atoms, 24 k-points): from 38 s (bands at 73 k-points) to 4.1 min (bands at 74 k-points) on 16 vCPUs (Intel Xeon), summing to 11 min.", "BoltzTraP2, band interpolation and Boltzmann transport, 3 runs (26 atoms, 12 bands): from 21 s (248 irreducible k-points) to 27 s (450 irreducible k-points) on 4 vCPUs (AMD EPYC), summing to 73 s.", "Together these used 11 vCPU-hours."]}}